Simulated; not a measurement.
{"formula": "Tl2Nb3Cl9", "space_group": "C2/m", "property": "electric field gradients and quadrupole couplings", "method": {"name": "r²SCAN+rVV10", "program": "dft", "known_error": "In our tests on 74 crystals, 83 quadrupole couplings of various elements lay typically 10% from the measured ones, and within 25% four times in five, though small ones can be far off."}, "notes": ["The gradients are for atoms at rest. Vzz is the tensor's principal value of largest size. A coupling is the size of eQVzz/h, for the isotope's tabulated quadrupole moment Q (Stone, IAEA, INDC(NDS)-0833, 2021). A site's number counts its element's sites in the structure's order.", "Spin–orbit coupling is left out, which can move the gradients at and beside Tl. In our tests it moved some heavy elements' by next to nothing, and Bi's in Bi₂Se₃ by over half.", "We haven't compared a gradient at Tl with measurement, so the known error doesn't cover it.", "The remaining notes are on the crystal's structure and ground state.", "The gap of a halide in r²SCAN+rVV10 is typically 25 to 35% too narrow, by our tests."], "caution": "Some of these results are doubtful; see the notes after them.", "values": {"sites": {"Tl": {"Vzz_1e21_V_per_m2": 7.33, "asymmetry": 0.89}, "Nb1": {"Vzz_1e21_V_per_m2": -10.3, "asymmetry": 0.03, "isotope": "93Nb", "quadrupole_coupling_size_MHz": 79.6, "highest_NQR_line_MHz": 13.3}, "Nb2": {"Vzz_1e21_V_per_m2": -8.49, "asymmetry": 0.29, "isotope": "93Nb", "quadrupole_coupling_size_MHz": 65.7, "highest_NQR_line_MHz": 10.9}, "Cl1": {"Vzz_1e21_V_per_m2": -8.64, "asymmetry": 0.68, "Vzz_axis": "at 86° to its shortest bond (to Nb)", "isotope": "35Cl", "quadrupole_coupling_size_MHz": 17.1, "highest_NQR_line_MHz": 9.18}, "Cl2": {"Vzz_1e21_V_per_m2": -7.95, "asymmetry": 0.82, "Vzz_axis": "at 90° to its shortest bond (to Nb)", "isotope": "35Cl", "quadrupole_coupling_size_MHz": 15.7, "highest_NQR_line_MHz": 8.69}, "Cl3": {"Vzz_1e21_V_per_m2": 10.5, "asymmetry": 0.45, "Vzz_axis": "towards a neighbouring Nb", "isotope": "35Cl", "quadrupole_coupling_size_MHz": 20.8, "highest_NQR_line_MHz": 10.7}, "Cl4": {"Vzz_1e21_V_per_m2": -8.53, "asymmetry": 0.62, "Vzz_axis": "at 90° to its shortest bond (to Nb)", "isotope": "35Cl", "quadrupole_coupling_size_MHz": 16.9, "highest_NQR_line_MHz": 8.96}, "Cl5": {"Vzz_1e21_V_per_m2": 7.33, "asymmetry": 0.41, "Vzz_axis": "towards a neighbouring Nb", "isotope": "35Cl", "quadrupole_coupling_size_MHz": 14.5, "highest_NQR_line_MHz": 7.44}, "Cl6": {"Vzz_1e21_V_per_m2": -8.29, "asymmetry": 0.69, "Vzz_axis": "at 86° to its shortest bond (to Nb)", "isotope": "35Cl", "quadrupole_coupling_size_MHz": 16.4, "highest_NQR_line_MHz": 8.81}}}, "structure": {"cell": {"a": 10.651, "b": 15.555, "c": 9.506, "beta": 117.29}, "sites": [["Tl", "8j", 0.0991, 0.1537, 0.332], ["Nb", "4i", 0.3961, 0, 0.1387], ["Nb", "8j", 0.1354, 0.4065, 0.1427], ["Cl", "4g", 0, 0.2788, 0], ["Cl", "4i", 0.1762, 0, 0.6615], ["Cl", "4i", 0.2651, 0, 0.3075], ["Cl", "8j", 0.0373, 0.3883, 0.3296], ["Cl", "8j", 0.1939, 0.2131, 0.6767], ["Cl", "8j", 0.2184, 0.1113, 0.9947]], "relaxed_in": "r²SCAN+rVV10", "starting_structure": "a calculated one from the Materials Project"}, "ground_state": {"method": "r²SCAN+rVV10", "program": "dft", "energy_above_hull_meV_per_atom": 0, "magnetic_order": "none"}, "notes_on_the_results": {"notes": ["By Löwdin's projections, Cl1's p orbital along the axis of Vzz holds 1.87 electrons, and the two across it 1.72 each on average; Cl3's p orbital along the axis of Vzz holds 1.71 electrons, and the two across it 1.88 each on average; Cl4's p orbital along the axis of Vzz holds 1.86 electrons, and the two across it 1.71 each on average. These counts move charge from anions to cations, so they compare only between sites with like neighbours, and to about 0.03 electron. In our tests an imbalance of under 0.2 electron followed the gradient poorly.", "Where the asymmetry is near 1, Vzz's sign and axis say little."]}, "run_times": {"this_property": ["r²SCAN+rVV10 single point with electric field gradients (28 atoms, 60 k-points): 25 s on 16 vCPUs (Intel Xeon).", "r²SCAN+rVV10 single point (28 atoms, 60 k-points): 28 s on 16 vCPUs (Intel Xeon).", "Together these used 14 vCPU-minutes."]}}